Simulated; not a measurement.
{"formula": "Mg2CoNi2Zn5", "space_group": "P4/mbm", "property": "orbital make-up of the electronic states", "method": {"name": "r²SCAN, with Löwdin's projections of the states", "program": "our DFT code", "known_error": "In our tests on 61 crystals, our DFT code and VASP agreed within 0.05 eV on a centre and 1 point on a share nine times in ten, but another choice of orbitals often changes a share by 10 to 60% of itself, and typically moves a centre by 0.1 eV, or by 0.3 for an early metal's d and 0.7 for a metal's p."}, "notes": ["Our DFT code projects the states on free atoms' orbitals, made orthogonal by Löwdin's method, and our own script averages over energy, so counts and shares are approximate.", "A shell's centre is the mean energy of the middle 80% of its filled states, over all its element's atoms, and its marks are the means around their 10% and 90% points. Its count includes its share of the bonds, so a formally empty shell has one too.", "In our tests against measurement (in arXiv:1505.05245 and arXiv:2007.11150), r²SCAN put the d states of Zn and Cd 1.6 to 3.2 eV too high.", "Energies are from the Fermi level, and states are counted down to −12 eV, or −17 for Zn 3d. A shell may have gaps between its marks, so its centre is a mean and needn't be a level. Weight in a distant band can pull a mark far out, and the centre too.", "Densities of states are of both spins, and are converged to about 5%, except beside narrow peaks and in dips. Those at the Fermi level are averaged over about 0.1 eV, so beside a steep edge they take in its tail.", "The remaining notes are on the crystal's structure and ground state.", "r²SCAN puts the magnetic metals Cr, Fe and Co too low in energy beside many of their compounds, so one that has been made can seem unstable, most of all where that element is among its competing phases.", "r²SCAN can give a metal moments that are too large, or that the real one lacks, and can choose the wrong order."], "caution": "Some of these results are doubtful; see the notes after them.", "values": {"filled_shells": {"Co 3d": {"electrons_per_atom": 7.9, "centre_eV": -2.5, "lower_mark_eV": -3.9, "upper_mark_eV": -1.1}, "Ni 3d": {"electrons_per_atom": 9.1, "centre_eV": -1.91, "lower_mark_eV": -3.0, "upper_mark_eV": -1.1}, "Zn 3d": {"electrons_per_atom": 10.0, "centre_eV": -7.63, "lower_mark_eV": -8.1, "upper_mark_eV": -7.2}}, "states_at_the_fermi_level_per_eV_per_atom": 0.31, "mean_states_per_eV_per_atom_in_ranges_from_the_fermi_level": {"−1.5 to 0 eV": 0.57, "−0.3 to 0 eV": 0.34, "0 to 0.3 eV": 0.32, "0 to 1.5 eV": 0.38}, "shares_at_the_fermi_level_percent": {"Ni 3d": 28, "Co 3d": 12, "Zn 3d": 1, "the rest": 59}, "states_at_the_fermi_level_per_eV_per_atom_of_its_element": {"Co 3d": 0.39, "Ni 3d": 0.43, "Zn 3d": 0.006}}, "structure": {"cell": {"a": 8.674, "c": 3.729}, "sites": [["Mg", "4g", 0.1743, 0.6743, 0], ["Co", "2a", 0, 0, 0], ["Ni", "4g", 0.379, 0.879, 0], ["Zn", "2c", 0, 0.5, 0.5], ["Zn", "8j", 0.069, 0.2004, 0.5]], "relaxed_in": "r²SCAN", "starting_structure": "a calculated one from the Alexandria database"}, "ground_state": {"method": "r²SCAN", "program": "our DFT code", "energy_above_hull_meV_per_atom": 85, "magnetic_order": "antiferromagnetic"}, "notes_on_the_results": {"notes": ["Within 1.5 eV of the Fermi level the density of states, per eV and atom and averaged over about 0.1 eV, is highest (1.62) at the lower end of that range. Within 1.5 eV of the Fermi level it is lowest (0.31) at +0.05 eV.", "The rest of the states lies in shells that aren't named, such as most elements' outer s, or in no orbital, as between the atoms. At the Fermi level it is so large that the named shells are a poor description. Most metals' empty p shells aren't projected on, so their neighbours' counts and shares take in part of that weight."]}, "run_times": {"this_property": ["Our DFT code, r²SCAN single point with density of states (40 atoms, 90 k-points, 648-point k-mesh for the density of states, spin-polarised): 10 min on 16 vCPUs (Intel Xeon)."]}}